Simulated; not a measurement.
{"material": "amorphous Ti₀.₆Al₀.₄O₁.₈ on monolayer MoS₂", "family": "amorphous insulators on monolayer channels", "design": {"channel": "MoS2", "host": "Ti", "guest": "Al", "share": 0.4, "nitrogen": 0}, "what": "one periodic stack of amorphous Ti₀.₆Al₀.₄O₁.₈ and monolayer MoS₂, with two interfaces", "formula": "Al18Mo12Ti27H8O85S24", "method": "A stack is periodic, with one perfect trigonal prismatic sheet of 12 formula units between the two faces of a film of the insulator. The film was melted and quenched alone by the learned potential PET-MAD, with every mass set to 25 u, and four hydrogens on each face, which extra anions balance (two H₂O in an oxide). Restraints kept it within 21 Å, the anions apart, and each hydrogen on an anion near its face. That potential, with D3's dispersion, laid the sheet on the film and set the stack's height. Then r²SCAN+rVV10 relaxed its atoms for up to about eight steps at Γ, and r²SCAN at one other k-point lined up the sheet and the film's middle by the potentials at their atoms. The insulator's edges are medians over 6 cells of the glass alone, which PET-MAD quenched and r²SCAN relaxed. They are from PBE0 with 1/ε∞ of exact exchange, in one snapshot of PET-MAD's zero-point and 300 K vibrations. The sheet is cut from the 2H crystal, as r²SCAN+rVV10 relaxes that. Its edges are the free sheet's in HSE06, each moved as spin–orbit coupling moves r²SCAN's. The code is our DFT code, but for the crystal, the spin–orbit shifts and the glass's ε∞, which are VASP's.", "check_against_measurements": {"summary": "This method failed its check, against 20 barriers for holes by photoemission on MoS₂ and WS₂ of one or more layers. A change of insulator was 1.31 eV off (root mean square), where 0.5 was allowed and predicting no change gives 1.28. The values were 1.0 eV off, and the worst, one each of TiO₂ and ZnO, 2.5 eV. Three changes of channel on silica were 0.95 eV off, against 0.57. Six conduction edges by internal photoemission were from 0.4 eV too low to 1.4 eV too high. These figures are from before hydrogen was tethered to the anions in the melt. The channel's gap, which the barrier for electrons subtracts, is unchecked, as are the density, the permittivity and the bonds.", "properties": {}}, "caveats": ["The barriers rest on the dipoles of the film's faces, which the potential and the assumed amount of hydrogen set, and the standard errors leave that out. The potential feels no long-range field, and nothing keeps a film unpolarised. So a stack's barriers are for the film's middle, between faces whose own can differ by 2 eV. An insulator that is grown on a sheet may meet it quite differently, and its screening of the sheet's gap isn't included.", "A stack has a gap if r²SCAN gives it over 0.3 eV at its one k-point. The others are averaged in, and the mean is unsound if they are the majority.", "By our own rule, a cell is partly crystallised if its cations' strongest Bragg peak is over half a perfect crystal's. Glassy ones have 0.15 to 0.4 of it, and some lie between.", "The hybrid's gaps of these glasses can miss those of real films by about 2 eV either way. Silica's is 9.9 eV against a measured 8.9 (Afanas'ev and Stesmans, 2000).", "The quick quench leaves defects in some films, such as molecules of water, or silicon with under four anions."], "against_photoemission": "This very pair wasn't compared. In the check's TiO₂ on monolayer MoS₂, the barrier for holes is within 0.1 eV of one group's measured value. In the check's TiO₂ on multilayer MoS₂, the barrier for holes is 2.49 eV above one group's measured value. Those two groups' measurements conflict by about 2.5 eV, once the calculated change with thickness is allowed for. This design may miss by another amount.", "this_stack": {"electron_barrier_ev": 0.53, "hole_barrier_ev": 2.726, "r2scan_gap_at_one_k_point_ev": 1.433}, "mean_of_all_stacks": {"electron_barrier_ev": 0.74, "hole_barrier_ev": 2.517, "percent_with_a_gap": 100.0}, "partly_crystallised": false, "strongest_bragg_peak_of_the_cations": 0.214, "closest_pair_across_without_hydrogen": {"atoms": "S–O", "angstrom": 2.89}, "hydrogens_on_no_anion": 0, "quench_ps": 15.0, "structure_from_learned_potential": {"lattice_angstrom": [[11.0, 0.0, 0.0], [-5.5, 9.526, 0.0], [0.0, 0.0, 24.286]], "sites_fractional": [["Mo", 0.2104, 0.7088, 0.0543], ["S", 0.8767, 0.3739, 0.9916], ["S", 0.8756, 0.3754, 0.1195], ["Mo", 0.3776, 0.0419, 0.0537], ["S", 0.0431, 0.7073, 0.9899], ["S", 0.0443, 0.709, 0.1182], ["Mo", 0.2127, 0.211, 0.0551], ["S", 0.8767, 0.8763, 0.9907], ["S", 0.879, 0.8743, 0.1181], ["Mo", 0.3776, 0.5434, 0.0542], ["S", 0.0463, 0.2116, 0.9932], ["S", 0.0452, 0.2093, 0.1201], ["Mo", 0.5437, 0.8755, 0.0548], ["S", 0.2092, 0.5413, 0.9911], ["S", 0.2123, 0.5446, 0.119], ["Mo", 0.5436, 0.3763, 0.0543], ["S", 0.2104, 0.0434, 0.99], ["S", 0.212, 0.0425, 0.1173], ["Mo", 0.7101, 0.7085, 0.0547], ["S", 0.3771, 0.3766, 0.9901], ["S", 0.3787, 0.3793, 0.1182], ["Mo", 0.8775, 0.0424, 0.0555], ["S", 0.5446, 0.7098, 0.9904], ["S", 0.5435, 0.7085, 0.1186], ["Mo", 0.7101, 0.2082, 0.0549], ["S", 0.3773, 0.8747, 0.99], ["S", 0.3761, 0.8758, 0.1183], ["Mo", 0.8767, 0.5418, 0.0547], ["S", 0.545, 0.2094, 0.9902], ["S", 0.543, 0.2089, 0.118], ["Mo", 0.0441, 0.8746, 0.0538], ["S", 0.7102, 0.5434, 0.9908], ["S", 0.71, 0.5418, 0.1187], ["Mo", 0.0442, 0.3764, 0.0563], ["S", 0.7113, 0.0423, 0.9911], ["S", 0.7102, 0.0428, 0.119], ["Ti", 0.9876, 0.8441, 0.6613], ["O", 0.6218, 0.7855, 0.7406], ["O", 0.6189, 0.572, 0.2504], ["Ti", 0.3245, 0.107, 0.2613], ["O", 0.6353, 0.709, 0.5412], ["O", 0.5663, 0.1576, 0.3664], ["O", 0.1795, 0.0072, 0.6539], ["O", 0.4988, 0.9266, 0.6928], ["Al", 0.1244, 0.6428, 0.6256], ["Al", 0.7956, 0.5527, 0.6626], ["O", 0.0485, 0.1329, 0.4433], ["O", 0.2536, 0.9262, 0.8551], ["Al", 0.497, 0.5597, 0.3059], ["Ti", 0.2382, 0.8947, 0.4573], ["O", 0.0414, 0.3858, 0.2768], ["O", 0.9256, 0.1094, 0.8977], ["O", 0.8397, 0.9276, 0.2375], ["Ti", 0.3245, 0.0732, 0.8111], ["Ti", 0.9675, 0.8668, 0.2551], ["O", 0.7982, 0.3392, 0.5651], ["Ti", 0.6847, 0.058, 0.6569], ["Al", 0.9683, 0.788, 0.3877], ["Ti", 0.7623, 0.5344, 0.2878], ["O", 0.3568, 0.2701, 0.4282], ["O", 0.795, 0.2481, 0.8398], ["O", 0.3733, 0.5631, 0.3569], ["O", 0.9346, 0.132, 0.7845], ["O", 0.5334, 0.7104, 0.4363], ["O", 0.7999, 0.6926, 0.6955], ["O", 0.3322, 0.8149, 0.4226], ["O", 0.8886, 0.6784, 0.2439], ["O", 0.1142, 0.4808, 0.6485], ["Ti", 0.6613, 0.5402, 0.5403], ["O", 0.2615, 0.8089, 0.6401], ["Ti", 0.3623, 0.3673, 0.8084], ["O", 0.666, 0.5022, 0.6107], ["O", 0.8615, 0.3258, 0.3666], ["O", 0.88, 0.6028, 0.3519], ["O", 0.1919, 0.3567, 0.8408], ["O", 0.0401, 0.7024, 0.4302], ["O", 0.7336, 0.4432, 0.781], ["O", 0.0408, 0.6384, 0.809], ["Ti", 0.4554, 0.7446, 0.7155], ["Ti", 0.3991, 0.238, 0.5094], ["O", 0.7981, 0.5112, 0.8781], ["O", 0.3276, 0.1526, 0.3349], ["O", 0.1536, 0.9695, 0.2377], ["Ti", 0.9693, 0.5155, 0.3955], ["O", 0.14, 0.5354, 0.3789], ["O", 0.521, 0.1474, 0.7932], ["Ti", 0.3257, 0.6464, 0.4169], ["Al", 0.6718, 0.7963, 0.3921], ["O", 0.4775, 0.1581, 0.6794], ["Al", 0.0056, 0.6354, 0.5058], ["O", 0.7463, 0.9836, 0.4006], ["O", 0.6066, 0.1064, 0.6026], ["Ti", 0.3431, 0.9632, 0.6814], ["O", 0.3687, 0.2622, 0.2252], ["O", 0.7195, 0.3712, 0.6758], ["Al", 0.9265, 0.2462, 0.7248], ["O", 0.0311, 0.4397, 0.8724], ["O", 0.7615, 0.1131, 0.2984], ["O", 0.3072, 0.47, 0.7555], ["Ti", 0.1961, 0.4221, 0.3165], ["O", 0.1338, 0.9565, 0.4113], ["O", 0.7255, 0.1801, 0.4614], ["O", 0.2127, 0.1391, 0.7824], ["O", 0.5728, 0.9374, 0.8294], ["O", 0.37, 0.2269, 0.8622], ["O", 0.4622, 0.0608, 0.2472], ["O", 0.5182, 0.4941, 0.8409], ["O", 0.9508, 0.9348, 0.7235], ["O", 0.2685, 0.9244, 0.7517], ["Al", 0.659, 0.1046, 0.8019], ["O", 0.4646, 0.3457, 0.7487], ["O", 0.0264, 0.2802, 0.5469], ["O", 0.6282, 0.7605, 0.3225], ["O", 0.7173, 0.9356, 0.6235], ["O", 0.1527, 0.8104, 0.5186], ["O", 0.6007, 0.3307, 0.5281], ["O", 0.5594, 0.885, 0.2315], ["Ti", 0.704, 0.9311, 0.2758], ["O", 0.5755, 0.4562, 0.3361], ["Ti", 0.5227, 0.3002, 0.3827], ["O", 0.3358, 0.4565, 0.2675], ["O", 0.2, 0.1596, 0.5424], ["Ti", 0.586, 0.2907, 0.7362], ["Al", 0.7819, 0.789, 0.7489], ["Ti", 0.8755, 0.4516, 0.8305], ["O", 0.8344, 0.6131, 0.5158], ["Al", 0.0486, 0.1524, 0.5163], ["Al", 0.8795, 0.985, 0.4437], ["Ti", 0.1817, 0.5024, 0.8022], ["O", 0.2695, 0.6687, 0.8601], ["O", 0.9727, 0.8797, 0.3267], ["Al", 0.7003, 0.5565, 0.8307], ["O", 0.7863, 0.7276, 0.8125], ["Al", 0.06, 0.1063, 0.7482], ["O", 0.9264, 0.4612, 0.4673], ["Ti", 0.7144, 0.1465, 0.3911], ["O", 0.4161, 0.1978, 0.5861], ["O", 0.4733, 0.4559, 0.5094], ["O", 0.8724, 0.2286, 0.6513], ["Ti", 0.2139, 0.7734, 0.8085], ["O", 0.0875, 0.2457, 0.7041], ["Ti", 0.2473, 0.4301, 0.6771], ["Ti", 0.6085, 0.2706, 0.6067], ["O", 0.2932, 0.3283, 0.6369], ["Al", 0.4774, 0.6158, 0.4989], ["Al", 0.7726, 0.87, 0.5697], ["Al", 0.8648, 0.3013, 0.2927], ["Al", 0.7484, 0.3381, 0.4901], ["O", 0.9099, 0.8555, 0.6019], ["Al", 0.2543, 0.1635, 0.6129], ["O", 0.3748, 0.0778, 0.4811], ["O", 0.0117, 0.4046, 0.7669], ["Ti", 0.965, 0.3613, 0.5914], ["O", 0.6559, 0.3759, 0.4314], ["O", 0.0513, 0.5604, 0.563], ["O", 0.7329, 0.148, 0.7346], ["O", 0.2891, 0.6891, 0.7593], ["O", 0.8314, 0.8124, 0.4198], ["Ti", 0.9694, 0.232, 0.8515], ["Ti", 0.1997, 0.1504, 0.3887], ["O", 0.3057, 0.5811, 0.4856], ["O", 0.7702, 0.3828, 0.2689], ["O", 0.9818, 0.6611, 0.6523], ["O", 0.8739, 0.9918, 0.5167], ["O", 0.147, 0.2507, 0.3452], ["O", 0.3962, 0.6161, 0.6623], ["H", 0.5554, 0.1316, 0.2586], ["H", 0.3534, 0.3411, 0.2381], ["H", 0.6493, 0.6351, 0.2195], ["H", 0.5057, 0.9351, 0.2333], ["H", 0.3714, 0.7212, 0.8621], ["H", 0.6252, 0.8892, 0.8326], ["H", 0.4481, 0.2652, 0.8875], ["H", 0.0858, 0.4954, 0.9035]]}, "structure_after_r2scan": {"lattice_angstrom": [[11.0, 0.0, 0.0], [-5.5, 9.526, 0.0], [0.0, 0.0, 24.286]], "sites_fractional": [["Mo", 0.2672, 0.7397, 0.058], ["S", 0.9343, 0.4061, 0.9957], ["S", 0.9339, 0.4069, 0.1239], ["Mo", 0.4347, 0.0732, 0.0575], ["S", 0.1, 0.7388, 0.9937], ["S", 0.1018, 0.7403, 0.1229], ["Mo", 0.2685, 0.2406, 0.0589], ["S", 0.9343, 0.9079, 0.9947], ["S", 0.9367, 0.9056, 0.1231], ["Mo", 0.4348, 0.5738, 0.0581], ["S", 0.1016, 0.2406, 0.9958], ["S", 0.1028, 0.2403, 0.1244], ["Mo", 0.6008, 0.9067, 0.0592], ["S", 0.2662, 0.5716, 0.9944], ["S", 0.2692, 0.5748, 0.1231], ["Mo", 0.6012, 0.4071, 0.058], ["S", 0.2676, 0.0739, 0.9937], ["S", 0.2692, 0.0727, 0.1217], ["Mo", 0.768, 0.7403, 0.059], ["S", 0.4342, 0.4066, 0.9937], ["S", 0.4358, 0.4086, 0.1222], ["Mo", 0.935, 0.0739, 0.0598], ["S", 0.6021, 0.7412, 0.9943], ["S", 0.6006, 0.7393, 0.1233], ["Mo", 0.7673, 0.2396, 0.0592], ["S", 0.435, 0.9059, 0.9936], ["S", 0.4327, 0.9067, 0.1221], ["Mo", 0.9343, 0.5736, 0.059], ["S", 0.6024, 0.2405, 0.9937], ["S", 0.5997, 0.2398, 0.1225], ["Mo", 0.1016, 0.9061, 0.058], ["S", 0.7685, 0.5753, 0.9947], ["S", 0.7664, 0.5719, 0.1228], ["Mo", 0.1014, 0.4064, 0.0599], ["S", 0.7677, 0.073, 0.9957], ["S", 0.767, 0.0735, 0.124], ["Ti", 0.9745, 0.8339, 0.6601], ["O", 0.6107, 0.7787, 0.7386], ["O", 0.6019, 0.5649, 0.2496], ["Ti", 0.3073, 0.1041, 0.2587], ["O", 0.618, 0.6982, 0.5418], ["O", 0.5477, 0.1478, 0.3668], ["O", 0.1662, 0.9988, 0.6529], ["O", 0.4842, 0.9176, 0.6913], ["Al", 0.1089, 0.6325, 0.6238], ["Al", 0.7806, 0.5422, 0.661], ["O", 0.0317, 0.1217, 0.4425], ["O", 0.2452, 0.9193, 0.8534], ["Al", 0.482, 0.555, 0.3059], ["Ti", 0.221, 0.8855, 0.4563], ["O", 0.0243, 0.3823, 0.2782], ["O", 0.9358, 0.1096, 0.8985], ["O", 0.8185, 0.9174, 0.2372], ["Ti", 0.3139, 0.0665, 0.8096], ["Ti", 0.95, 0.8611, 0.2542], ["O", 0.7819, 0.3284, 0.5635], ["Ti", 0.6699, 0.0482, 0.6559], ["Al", 0.9508, 0.7803, 0.3868], ["Ti", 0.7453, 0.5283, 0.2868], ["O", 0.3424, 0.2621, 0.427], ["O", 0.7842, 0.2373, 0.8387], ["O", 0.3568, 0.5535, 0.3586], ["O", 0.9235, 0.1232, 0.7829], ["O", 0.5158, 0.7011, 0.4377], ["O", 0.7864, 0.6829, 0.694], ["O", 0.3142, 0.8055, 0.4216], ["O", 0.8745, 0.6733, 0.2445], ["O", 0.0989, 0.4709, 0.6467], ["Ti", 0.6439, 0.5295, 0.5398], ["O", 0.2464, 0.7976, 0.6391], ["Ti", 0.3497, 0.3582, 0.8058], ["O", 0.6481, 0.4904, 0.6102], ["O", 0.8413, 0.3202, 0.3663], ["O", 0.8631, 0.5958, 0.3513], ["O", 0.1811, 0.3496, 0.8374], ["O", 0.022, 0.694, 0.4298], ["O", 0.7219, 0.4335, 0.7792], ["O", 0.0305, 0.6284, 0.8076], ["Ti", 0.4431, 0.7366, 0.7135], ["Ti", 0.383, 0.2289, 0.508], ["O", 0.7826, 0.4981, 0.8763], ["O", 0.3116, 0.1438, 0.3339], ["O", 0.1367, 0.9621, 0.2377], ["Ti", 0.9512, 0.5079, 0.3945], ["O", 0.123, 0.5273, 0.3793], ["O", 0.5094, 0.1386, 0.7924], ["Ti", 0.3072, 0.6361, 0.4176], ["Al", 0.653, 0.7846, 0.3926], ["O", 0.465, 0.1481, 0.6782], ["Al", 0.9885, 0.6266, 0.5047], ["O", 0.7275, 0.9721, 0.3999], ["O", 0.5922, 0.0955, 0.6012], ["Ti", 0.3282, 0.9537, 0.6796], ["O", 0.3385, 0.2594, 0.2273], ["O", 0.7071, 0.3609, 0.6738], ["Al", 0.913, 0.2359, 0.7235], ["O", 0.0197, 0.43, 0.8702], ["O", 0.7503, 0.1081, 0.3008], ["O", 0.2927, 0.4593, 0.7523], ["Ti", 0.1795, 0.4183, 0.3171], ["O", 0.1184, 0.9469, 0.4096], ["O", 0.7098, 0.1703, 0.4603], ["O", 0.2021, 0.1326, 0.7798], ["O", 0.557, 0.926, 0.8265], ["O", 0.3578, 0.2204, 0.86], ["O", 0.4551, 0.0741, 0.2421], ["O", 0.5058, 0.4862, 0.8377], ["O", 0.9383, 0.9248, 0.7219], ["O", 0.2556, 0.9151, 0.75], ["Al", 0.647, 0.0951, 0.8012], ["O", 0.4535, 0.3364, 0.7464], ["O", 0.0128, 0.2712, 0.546], ["O", 0.6103, 0.7498, 0.3231], ["O", 0.7022, 0.924, 0.6235], ["O", 0.1355, 0.8017, 0.5179], ["O", 0.5845, 0.3204, 0.527], ["O", 0.5415, 0.8848, 0.2369], ["Ti", 0.689, 0.9251, 0.2783], ["O", 0.56, 0.4505, 0.3359], ["Ti", 0.5058, 0.2925, 0.3815], ["O", 0.3201, 0.4587, 0.2675], ["O", 0.1855, 0.151, 0.5417], ["Ti", 0.5747, 0.281, 0.7349], ["Al", 0.7697, 0.7801, 0.7473], ["Ti", 0.8624, 0.4394, 0.8299], ["O", 0.818, 0.6047, 0.5164], ["Al", 0.033, 0.1418, 0.5153], ["Al", 0.8615, 0.9759, 0.4431], ["Ti", 0.1684, 0.4947, 0.7994], ["O", 0.2549, 0.657, 0.8586], ["O", 0.9526, 0.8728, 0.3262], ["Al", 0.6877, 0.5465, 0.8287], ["O", 0.7748, 0.7177, 0.8105], ["Al", 0.0479, 0.0974, 0.7461], ["O", 0.9082, 0.453, 0.4663], ["Ti", 0.6967, 0.1373, 0.3894], ["O", 0.4013, 0.1871, 0.5849], ["O", 0.4549, 0.4456, 0.5094], ["O", 0.8575, 0.2189, 0.6498], ["Ti", 0.2031, 0.7653, 0.8078], ["O", 0.0726, 0.2347, 0.7012], ["Ti", 0.2335, 0.4209, 0.6751], ["Ti", 0.5944, 0.2609, 0.6052], ["O", 0.2846, 0.3211, 0.6361], ["Al", 0.4593, 0.6063, 0.4999], ["Al", 0.7577, 0.8595, 0.5692], ["Al", 0.8468, 0.2951, 0.2925], ["Al", 0.7311, 0.3275, 0.4884], ["O", 0.8969, 0.8469, 0.6007], ["Al", 0.2408, 0.1547, 0.612], ["O", 0.3575, 0.0679, 0.4796], ["O", 0.9986, 0.3965, 0.7643], ["Ti", 0.9493, 0.3514, 0.59], ["O", 0.6386, 0.3684, 0.4308], ["O", 0.0345, 0.5501, 0.5614], ["O", 0.7196, 0.1382, 0.7336], ["O", 0.2768, 0.6798, 0.7575], ["O", 0.8139, 0.8027, 0.4201], ["Ti", 0.9633, 0.2237, 0.8509], ["Ti", 0.1852, 0.142, 0.3867], ["O", 0.2882, 0.5735, 0.4868], ["O", 0.7503, 0.3744, 0.2683], ["O", 0.9664, 0.6506, 0.6504], ["O", 0.8573, 0.9826, 0.5164], ["O", 0.1331, 0.2466, 0.3454], ["O", 0.3812, 0.6083, 0.6604], ["H", 0.5443, 0.1598, 0.2369], ["H", 0.3275, 0.3428, 0.2391], ["H", 0.63, 0.6269, 0.2183], ["H", 0.4983, 0.9455, 0.2365], ["H", 0.3559, 0.7064, 0.8641], ["H", 0.6055, 0.8736, 0.8283], ["H", 0.4302, 0.2583, 0.8878], ["H", 0.0732, 0.4871, 0.9012]]}, "definitions": "The barrier for holes is the channel's valence edge less the insulator's, and that for electrons is the insulator's conduction edge less the channel's. By our own rule, the glass's valence edge passes over one filled level for every 20 anions, which in oxides usually puts it 0.2 to 0.7 eV under the highest, and with nitrogen can put it further. Its conduction edge passes over up to as many empty levels that are spread over fewer than ten atoms.", "run_times": ["r²SCAN and HSE06 on the channel in our DFT code, 2 runs (3 to 12 atoms): 8 to 30 s each on 16 vCPUs (AMD EPYC, Intel Xeon).", "melt, quench and vibrations of the glass with PET-MAD, 6 runs (112 atoms): 2,667 to 2,996 s each on 4 vCPUs (AMD EPYC).", "r²SCAN relaxation of the glass in our DFT code, 6 runs (112 atoms): 187 to 575 s each on 16 vCPUs (AMD EPYC, Intel Xeon).", "levels of the glass in our DFT code, once with HSE06 and twice with dielectric-dependent PBE0, 6 runs (112 atoms): 313 to 1,207 s each on 16 vCPUs (AMD EPYC, Intel Xeon).", "melt and quench of the film with PET-MAD, 16 runs (138 atoms): 1,746 to 2,521 s each on 4 vCPUs (AMD EPYC).", "relaxation of the sheet on the film with PET-MAD and D3, 16 runs (174 atoms): 382 to 803 s each on 4 vCPUs (AMD EPYC).", "r²SCAN+rVV10 relaxation of the stack in our DFT code, 16 runs (174 atoms): 87 to 188 s each on 16 vCPUs (AMD EPYC, Intel Xeon)."]}